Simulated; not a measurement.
{"formula": "Ta2FeB2", "space_group": "P4/mbm", "property": "phonon spectrum", "method": {"name": "harmonic phonons by finite displacements in r²SCAN", "program": "The DFT code for the forces and phonopy 4.13 for the interpolation, with our own scripts for the force constants and sums", "known_error": "In our tests on crystals that r²SCAN makes magnetic metals, the highest optical frequency at Γ, without any longitudinal shift, was typically 4% from the measured one and at worst 19% (12 crystals), but it gave a stable ferromagnet (hcp Co) a large imaginary mode in two programs."}, "notes": ["The force constants are from frozen waves at 7 distinct wavevectors, on a superlattice that is at least 13 Å across.", "The electrons are smeared by 0.15 eV, which weakens any anomaly that comes from the Fermi surface.", "The sums over the modes are given whether or not the crystal survives to each temperature, and leave out anharmonicity, thermal expansion, the electrons' part and the spins' part.", "The k-points can move a metal's low modes far: in our tests a denser mesh raised one by half in one metal, and made a large imaginary one real in another.", "An instability that the Fermi surface causes between the calculated wavevectors could be missed, as could a weak one to a uniform strain.", "The Debye temperature is that of a Debye spectrum with the same mean frequency, and can lie far from the usual one, which rests on the sound waves.", "The dispersion's lines are in the reciprocal axes of the conventional cell, and run from Γ up to the wave that doubles the primitive cell. A point with * is interpolated, which is least sure for the lowest branches, and can make a real mode imaginary.", "The values leave out spin–orbit coupling.", "The remaining notes are on the crystal's structure and ground state.", "r²SCAN can give a metal moments that are too large, or that the real one lacks, and can choose the wrong order."], "structure": {"cell": {"a": 5.884, "c": 3.252}, "sites": [["Ta", "4g", 0.1811, 0.6811, 0], ["Fe", "2b", 0, 0, 0.5], ["B", "4h", 0.3916, 0.8916, 0.5]], "relaxed_in": "r²SCAN", "starting_structure": "a calculated one from the Materials Project"}, "values": {"has_imaginary_modes": false, "highest_frequency_cm-1": 746, "optical_frequencies_at_gamma_cm-1": [127, 158, 161, 161, 172, 175, 175, 193, 219, 222, 236, 252, 252, 261, 261, 480, 480, 519, 525, 556, 556, 579, 586, 586, 586, 704, 746], "frequencies_at_zone_boundary_cm-1": {"X": [100, 100, 110, 110, 147, 147, 156, 156, 163, 163, 207, 207, 228, 228, 258, 258, 258, 258, 474, 474, 523, 523, 532, 532, 580, 580, 586, 586, 730, 730], "M": [120, 120, 130, 130, 138, 138, 141, 141, 175, 175, 194, 194, 231, 231, 253, 253, 259, 259, 457, 457, 527, 527, 541, 541, 580, 580, 582, 582, 723, 723], "Z": [135, 144, 151, 151, 155, 155, 171, 178, 181, 181, 193, 196, 240, 240, 241, 253, 256, 256, 478, 478, 502, 532, 540, 540, 626, 644, 665, 665, 716, 729], "A": [137, 137, 163, 163, 165, 165, 168, 168, 168, 168, 185, 185, 248, 248, 250, 250, 251, 251, 480, 480, 524, 524, 527, 527, 632, 632, 670, 670, 723, 723], "R": [146, 146, 150, 150, 160, 160, 171, 171, 174, 174, 190, 190, 248, 248, 249, 249, 250, 250, 475, 475, 526, 526, 533, 533, 633, 633, 669, 669, 720, 720]}, "dispersion_cm-1": {"(ζ, 0, 0)": {"ζ = 0": [0, 0, 0, 127, 158, 161, 161, 172, 175, 175, 193, 219, 222, 236, 252, 252, 261, 261, 480, 480, 519, 525, 556, 556, 579, 586, 586, 586, 704, 746], "ζ = 1/4*": [55, 60, 81, 125, 144, 156, 162, 163, 167, 185, 193, 215, 224, 234, 254, 254, 261, 261, 475, 478, 521, 525, 544, 545, 579, 584, 586, 586, 714, 742], "ζ = 1/2": [100, 100, 110, 110, 147, 147, 156, 156, 163, 163, 207, 207, 228, 228, 258, 258, 258, 258, 474, 474, 523, 523, 532, 532, 580, 580, 586, 586, 730, 730]}, "(ζ, ζ, 0)": {"ζ = 0": [0, 0, 0, 127, 158, 161, 161, 172, 175, 175, 193, 219, 222, 236, 252, 252, 261, 261, 480, 480, 519, 525, 556, 556, 579, 586, 586, 586, 704, 746], "ζ = 1/4*": [66, 82, 115, 127, 143, 146, 151, 162, 163, 185, 194, 210, 226, 233, 251, 258, 259, 260, 466, 477, 522, 525, 532, 549, 579, 584, 584, 586, 717, 737], "ζ = 1/2": [120, 120, 130, 130, 138, 138, 141, 141, 175, 175, 194, 194, 231, 231, 253, 253, 259, 259, 457, 457, 527, 527, 541, 541, 580, 580, 582, 582, 723, 723]}, "(0, 0, ζ)": {"ζ = 0": [0, 0, 0, 127, 158, 161, 161, 172, 175, 175, 193, 219, 222, 236, 252, 252, 261, 261, 480, 480, 519, 525, 556, 556, 579, 586, 586, 586, 704, 746], "ζ = 1/4*": [104, 104, 130, 133, 154, 154, 166, 166, 178, 181, 181, 206, 237, 246, 247, 247, 260, 260, 477, 477, 508, 531, 548, 548, 605, 607, 629, 629, 715, 730], "ζ = 1/2": [135, 144, 151, 151, 155, 155, 171, 178, 181, 181, 193, 196, 240, 240, 241, 253, 256, 256, 478, 478, 502, 532, 540, 540, 626, 644, 665, 665, 716, 729]}}, "density_of_states": {"bin_width_cm-1": 40, "percent_of_modes": [0, 1, 3, 16, 18, 5, 17, 0, 0, 0, 0, 7, 1, 12, 5, 6, 3, 1, 5]}, "mean_frequency_cm-1": 345, "mean_frequency_by_element_cm-1": {"Ta": 166, "Fe": 238, "B": 576}, "debye_temperature_of_the_mean_frequency_K": 661, "widest_gap_cm-1": 196, "branch_groups": [{"branches": 18, "range_cm-1": [0, 261], "kinetic_energy_percent": {"Ta": 66, "Fe": 33}}, {"branches": 2, "range_cm-1": [457, 480], "kinetic_energy_percent": {"B": 96}}, {"branches": 4, "range_cm-1": [502, 556], "kinetic_energy_percent": {"B": 99}}, {"branches": 4, "range_cm-1": [579, 670], "kinetic_energy_percent": {"B": 99}}, {"branches": 2, "range_cm-1": [704, 746], "kinetic_energy_percent": {"B": 100}}], "zero_point_energy_meV_per_atom": 64.1, "vibrational_free_energy_meV_per_atom": {"50 K": 64, "100 K": 63, "200 K": 53, "298 K": 36, "600 K": -53, "1000 K": -227}, "vibrational_entropy_J_per_K_mol_atoms": {"50 K": 0.9, "100 K": 4.8, "200 K": 13.2, "298 K": 20.3, "600 K": 35.3, "1000 K": 47.5}, "isochoric_heat_capacity_J_per_K_mol_atoms": {"50 K": 2.8, "100 K": 8.8, "200 K": 15.7, "298 K": 19.3, "600 K": 23.2, "1000 K": 24.3}, "isochoric_specific_heat_at_298_K_J_per_g_K": 0.22, "mean_on_site_force_constant_N_per_m": {"Ta": 327, "Fe": 192, "B": 218}, "rms_displacement_along_one_axis_at_298_K_Å": {"Ta": 0.045, "Fe": 0.055, "B": 0.062}, "rms_displacement_along_one_axis_at_0_K_Å": {"Ta": 0.025, "Fe": 0.037, "B": 0.054}, "rms_displacement_by_axis_at_298_K_Å": {"Ta": {"c": 0.045, "perpendicular to c": 0.045}, "Fe": {"c": 0.059, "perpendicular to c": 0.054}, "B": {"c": 0.059, "perpendicular to c": 0.064}}}, "ground_state": {"method": "r²SCAN", "program": "dft", "energy_above_hull_meV_per_atom": 0, "magnetic_order": "antiferromagnetic"}, "notes_on_the_results": {"notes": ["The zone's boundary is listed only where a wave doubles the cell. The softest mode there has 87% of its kinetic energy on Ta, and moves the atoms mostly perpendicular to c. Ta moves furthest.", "The forces are those of its calculated antiferromagnetic order at 0 K."]}, "run_times": {"this_property": ["r²SCAN single point, 34 runs (spin-polarised): from 15 s (10 atoms, 1,008 k-points) to 15 min (40 atoms, 252 k-points) on 16 vCPUs, summing to 95 min.", "phonopy, phonon spectrum and thermal properties from given force constants (10 atoms): 2 s on 4 vCPUs (AMD EPYC).", "phonopy, phonon density of states from given force constants (10 atoms): 2 s on 4 vCPUs (AMD EPYC).", "phonopy, phonon dispersion from given force constants (10 atoms): 2 s on 4 vCPUs (AMD EPYC).", "Together these used 25 vCPU-hours."]}}